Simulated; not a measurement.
{"series": "Loss of F from MMe3F as a radical, in the gas", "what_changes": "the central atom, M", "about": "These values are gathered from the members' own records, and the series may have further members that aren't given here. A pair of members is compared in the methods that have both. The methods disagree on it if two put it in opposite orders, each by more than any stated margin, and it's otherwise too close to tell if one is within that margin. Signs are counted likewise. A percentage is null where the mean size is within the margin. Agreement between methods doesn't show that they're right.", "quantities": [{"quantity": "the reaction's enthalpy at 298 K, in kJ/mol", "methods_and_checks": ["Single points, in Gaussian bases, on PBE0-D3(BJ) structures, with shared vibrational and spin–orbit terms. CCSD(T) is in a triple-zeta basis, with MP2's correction to quadruple zeta. A member may never have been made. The check that follows covers only the members that are marked as within it. On 36 measured main-group bond enthalpies (nearly all to H, halogens or alkyls, and none of them to Ga or In), ωB97M-V is off by a mean of 10 kJ/mol (3.1%), and passes the marks that were set beforehand."], "members": [{"member": "SiMe3F", "note": "It's within the check.", "ωB97M-V": 671.9, "PBE0-D3(BJ)": 640.6, "r²SCAN-D4": 651.3, "ωB97M(2)": 666.1, "CCSD(T)": 666.7}, {"member": "GeMe3F", "note": "It's within the check.", "ωB97M-V": 559.3, "PBE0-D3(BJ)": 545.0, "r²SCAN-D4": 553.9, "ωB97M(2)": 562.6, "CCSD(T)": 560.9}, {"member": "SnMe3F", "note": "It's within the check.", "ωB97M-V": 519.2, "PBE0-D3(BJ)": 504.8, "r²SCAN-D4": 514.1, "ωB97M(2)": 520.2, "CCSD(T)": 518.3}], "agreement": {"margin": 4.0, "all methods": {"on_each_member's_sign": {"agree": 3, "disagree": 0}, "on_each_pair's_order": {"agree": 3, "disagree": 0}}, "PBE0-D3(BJ) against ωB97M-V": {"on_each_member's_sign": {"agree": 3, "disagree": 0}, "on_each_pair's_order": {"agree": 3, "disagree": 0}, "mean_difference": -20.0, "mean_absolute_difference_as_percent_of_the_mean_size": 3.4, "mean_absolute_difference_in_changes_between_members_as_percent_of_their_mean_size": 11.1}, "r²SCAN-D4 against ωB97M-V": {"on_each_member's_sign": {"agree": 3, "disagree": 0}, "on_each_pair's_order": {"agree": 3, "disagree": 0}, "mean_difference": -10.4, "mean_absolute_difference_as_percent_of_the_mean_size": 1.8, "mean_absolute_difference_in_changes_between_members_as_percent_of_their_mean_size": 10.2}, "ωB97M(2) against ωB97M-V": {"on_each_member's_sign": {"agree": 3, "disagree": 0}, "on_each_pair's_order": {"agree": 3, "disagree": 0}, "mean_difference": -0.5, "mean_absolute_difference_as_percent_of_the_mean_size": 0.6, "mean_absolute_difference_in_changes_between_members_as_percent_of_their_mean_size": 6.0}, "CCSD(T) against ωB97M-V": {"on_each_member's_sign": {"agree": 3, "disagree": 0}, "on_each_pair's_order": {"agree": 3, "disagree": 0}, "mean_difference": -1.5, "mean_absolute_difference_as_percent_of_the_mean_size": 0.4, "mean_absolute_difference_in_changes_between_members_as_percent_of_their_mean_size": 4.5}}}, {"quantity": "the length of the bond that breaks, in Å", "methods_and_checks": ["Relaxed in PBE0-D3(BJ), in the DFT code. On 33 measured gas-phase bond lengths, PBE0-D3(BJ) is off by a mean of 0.009 Å (0.5%), and passes the marks that were set beforehand."], "members": [{"member": "SiMe3F", "PBE0-D3(BJ)": 1.615}, {"member": "GeMe3F", "PBE0-D3(BJ)": 1.757}, {"member": "SnMe3F", "PBE0-D3(BJ)": 1.945}]}]}